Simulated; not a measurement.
{"formula": "RhPt2Ag", "space_group": "P4/mmm", "property": "band gap", "method": {"name": "HSE06, without phonons or spin–orbit coupling", "program": "dft", "known_error": "In our tests HSE06 closed several narrow gaps, of up to 0.3 eV, and an optical one of 0.75 eV. A zero can also be false where the real crystal has a lower symmetry."}, "notes": ["The remaining notes are on the crystal's structure and ground state.", "The magnetic orders were compared without spin–orbit coupling, which is strong on Rh, and can change which is lowest.", "r²SCAN can give a metal moments that are too large, or that the real one lacks, and can choose the wrong order."], "caution": "The crystal's structure or ground state is in some doubt; see the notes after the results.", "values": {"band_gap_eV": 0.0}, "structure": {"cell": {"a": 2.766, "c": 8.071}, "sites": [["Rh", "1a", 0, 0, 0], ["Pt", "2h", 0.5, 0.5, 0.2358], ["Ag", "1b", 0, 0, 0.5]], "relaxed_in": "r²SCAN", "starting_structure": "a calculated one from the Alexandria database"}, "ground_state": {"method": "r²SCAN", "program": "dft", "energy_above_hull_meV_per_atom": 45, "band_gap_eV": 0.0, "band_gap_with_spin_orbit_eV": 0.0, "magnetic_order": "ferromagnetic"}, "notes_on_the_results": {"notes": ["Neither spin has a gap at the Fermi level in HSE06.", "The remaining notes are on the crystal's structure and ground state.", "Spin–orbit coupling takes the ground state's density of states at the Fermi level from 0.78 to 0.96 per eV per atom. So large a change may come from a sharp peak, and is then unreliable."]}, "run_times": {"this_property": ["HSE06 single point with band energies (4 atoms, 288 k-points, bands at 9 k-points, spin-polarised): 13 s on 16 vCPUs (AMD EPYC).", "HSE06 single point (4 atoms, 288 k-points, spin-polarised): 27 s on 16 vCPUs (Intel Xeon).", "Together these used 11 vCPU-minutes."]}}